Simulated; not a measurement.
{"formula": "ScMg8", "space_group": "I4/mmm", "property": "orbital make-up of the electronic states", "method": {"name": "r²SCAN, with Löwdin's projections of the states", "program": "our DFT code", "known_error": "In our tests on 61 crystals, our DFT code and VASP agreed within 0.05 eV on a centre and 1 point on a share nine times in ten, but another choice of orbitals often changes a share by 10 to 60% of itself, and typically moves a centre by 0.1 eV, or by 0.3 for an early metal's d and 0.7 for a metal's p."}, "notes": ["Our DFT code projects the states on free atoms' orbitals, made orthogonal by Löwdin's method, and our own script averages over energy, so counts and shares are approximate.", "A shell's centre is the mean energy of the middle 80% of its filled states, over all its element's atoms, and its marks are the means around their 10% and 90% points. Its count includes its share of the bonds, so a formally empty shell has one too.", "Energies are from the Fermi level, and states are counted down to −17 eV. A shell may have gaps between its marks, so its centre is a mean and needn't be a level. Weight in a distant band can pull a mark far out, and the centre too.", "Densities of states are of both spins, and are converged to about 5%, except beside narrow peaks and in dips. Those at the Fermi level are averaged over about 0.1 eV, so beside a steep edge they take in its tail.", "The d shell of Sc is wide enough to take in part of the neighbours' states, so its weight in the filled states and at the Fermi level can be too high."], "caution": "Some of these results are doubtful; see the notes after them.", "structure": {"cell": {"a": 9.402, "c": 4.632}, "sites": [["Sc", "2a", 0, 0, 0], ["Mg", "8h", 0.3321, 0.3321, 0], ["Mg", "8i", 0.3344, 0, 0]], "relaxed_in": "r²SCAN", "starting_structure": "a calculated one from the Alexandria database"}, "values": {"filled_shells": {"Sc 3d": {"electrons_per_atom": 2.4, "centre_eV": -1.0, "lower_mark_eV": -2.8, "upper_mark_eV": -0.2}}, "states_at_the_fermi_level_per_eV_per_atom": 0.49, "mean_states_per_eV_per_atom_in_ranges_from_the_fermi_level": {"−1.5 to 0 eV": 0.47, "−0.3 to 0 eV": 0.46, "0 to 0.3 eV": 0.52, "0 to 1.5 eV": 0.59}, "shares_at_the_fermi_level_percent": {"Sc 3d": 33, "the rest": 67}, "states_at_the_fermi_level_per_eV_per_atom_of_its_element": {"Sc 3d": 1.45}}, "ground_state": {"method": "r²SCAN", "program": "our DFT code", "energy_above_hull_meV_per_atom": 10, "magnetic_order": "none"}, "notes_on_the_results": {"notes": ["Within 1.5 eV of the Fermi level the density of states, per eV and atom and averaged over about 0.1 eV, is highest (0.76) at +1.35 eV. Within 1.5 eV of the Fermi level it is lowest (0.42) at the lower end of that range.", "The rest of the states lies in shells that aren't named, such as most elements' outer s, or in no orbital, as between the atoms. At the Fermi level it is so large that the named shells are a poor description. Most metals' empty p shells aren't projected on, so their neighbours' counts and shares take in part of that weight."]}, "run_times": {"this_property": ["Our DFT code, r²SCAN single point with density of states (9 atoms, 9×9×9 k-mesh, 16×16×16 k-mesh for the density of states): 22 s on 16 vCPUs (AMD EPYC)."]}}